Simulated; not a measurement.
{"series": "Rh(cod)* + O* → Rh(cyclo[CH2CH2CHCHCH2CHCHCH])* + OH* (cod is 1,5-cyclooctadiene, C8H12), on the clean faces of conductors", "what_changes": "the face", "about": "These values are gathered from the members' own records, and the series may have further members that aren't given here. A pair of members is compared in the methods that have both. The methods disagree on it if two put it in opposite orders, each by more than any stated margin, and it's otherwise too close to tell if one is within that margin. Signs are counted likewise. A percentage is null where the mean size is within the margin. Agreement between methods doesn't show that they're right.", "quantities": [{"quantity": "the reaction's energy, in eV", "methods_and_checks": ["Plane-wave PAW DFT. rev-vdW-DF2 made the structures and vibrations, from starts that learned potentials proposed, and r²SCAN+rVV10, optB88-vdW and RPBE are single points on those structures. optB88-vdW is close kin to rev-vdW-DF2, so their agreement shows little, and RPBE has no dispersion, so it binds large fragments too weakly. A star marks what is adsorbed. Each fragment is alone in its cell on a clean face, where a film that grows is crowded and rough. Energies are electronic, with no zero-point energy unless they say so. Against 9 binding energies of H, O and small molecules on Ru, Rh and Ir, derived from measurements, the mean absolute error was 0.33 eV (29% of the mean size) in rev-vdW-DF2, 0.49 (43%) in r²SCAN+rVV10, 0.33 (29%) in optB88-vdW and 0.29 (25%) in RPBE. In rev-vdW-DF2, all of them were too strong. RPBE's error is mostly that of NH₃ and two alkanes, which it binds too weakly or not at all. In rev-vdW-DF2, 7 differences between them of over 0.2 eV (0.61 on average) were 25% off, and 100% had the right sign. So rev-vdW-DF2 missed our pass mark (0.2 eV and 25%, with differences under 50% off and 85% right in sign). Trends between faces are barely tested. No measured case had a halogen, a precursor or a large ligand, or was on Mo or a compound. In all 26 whole reactions that were checked against tabulated enthalpies (of metal halides, carbonyls and RuO₄), all four methods put the way from the gaseous precursor to the film too far uphill, by a mean 1.6 to 1.9 eV a molecule (47% to 57% of the mean size). Their spread doesn't show this error, and how it's shared among the steps is unknown."], "members": [{"member": "Rh(100)", "rev-vdW-DF2": 0.03, "r²SCAN+rVV10": -0.12, "optB88-vdW": 0.16, "RPBE": 0.5}, {"member": "Rh(111)", "rev-vdW-DF2": 0.4, "r²SCAN+rVV10": 0.38, "optB88-vdW": 0.44, "RPBE": 0.49}, {"member": "Rh(211)", "rev-vdW-DF2": -0.34, "r²SCAN+rVV10": -0.46, "optB88-vdW": -0.24, "RPBE": -0.15}], "agreement": {"margin": 0.05, "all methods but RPBE": {"on_each_member's_sign": {"agree": 2, "disagree": 1}, "on_each_pair's_order": {"agree": 3, "disagree": 0}}, "all methods": {"on_each_member's_sign": {"agree": 2, "disagree": 1}, "on_each_pair's_order": {"agree": 2, "disagree": 0, "too_close_to_tell": 1}}, "r²SCAN+rVV10 against rev-vdW-DF2": {"on_each_member's_sign": {"agree": 2, "disagree": 0, "too_close_to_tell": 1}, "on_each_pair's_order": {"agree": 3, "disagree": 0}, "mean_difference": -0.0967, "mean_absolute_difference_as_percent_of_the_mean_size": 37.7, "mean_absolute_difference_in_changes_between_members_as_percent_of_their_mean_size": 17.6}, "optB88-vdW against rev-vdW-DF2": {"on_each_member's_sign": {"agree": 2, "disagree": 0, "too_close_to_tell": 1}, "on_each_pair's_order": {"agree": 3, "disagree": 0}, "mean_difference": 0.09, "mean_absolute_difference_as_percent_of_the_mean_size": 35.1, "mean_absolute_difference_in_changes_between_members_as_percent_of_their_mean_size": 12.2}, "RPBE against rev-vdW-DF2": {"on_each_member's_sign": {"agree": 2, "disagree": 0, "too_close_to_tell": 1}, "on_each_pair's_order": {"agree": 2, "disagree": 0, "too_close_to_tell": 1}, "mean_difference": 0.25, "mean_absolute_difference_as_percent_of_the_mean_size": 97.4, "mean_absolute_difference_in_changes_between_members_as_percent_of_their_mean_size": 51.4}}}, {"quantity": "the barrier, as the rise from the reactants to the highest of them, the top and the products, in eV", "methods_and_checks": ["Plane-wave PAW DFT. rev-vdW-DF2 made the structures and vibrations, from starts that learned potentials proposed, and r²SCAN+rVV10, optB88-vdW and RPBE are single points on those structures. optB88-vdW is close kin to rev-vdW-DF2, so their agreement shows little, and RPBE has no dispersion, so it binds large fragments too weakly. A star marks what is adsorbed. Each fragment is alone in its cell on a clean face, where a film that grows is crowded and rough. Energies are electronic, with no zero-point energy unless they say so. Against 15 barriers of small molecules on Ru, Rh, Ir and NiAl, derived from measurements (three are those of functionals that match molecular beams, one of them RPBE), the mean absolute error was 0.41 eV (46% of the mean size) in rev-vdW-DF2, 0.50 (55%) in r²SCAN+rVV10, 0.35 (39%) in optB88-vdW and 0.16 (18%) in RPBE. On average rev-vdW-DF2 put the 7 from the gas 0.56 eV (77%) too low, the 5 splittings on the surface 0.29 eV (31%) too low and the 3 recombinations 0.28 eV (22%) too high. In rev-vdW-DF2, 29 differences between them of over 0.2 eV (0.87 on average) were 58% off, and 86% had the right sign. So rev-vdW-DF2 missed our pass mark (0.2 eV and 25%, with differences under 50% off and 85% right in sign). RPBE met it. Trends between faces are barely tested. No measured case had a halogen, a precursor or a large ligand, or was on Mo or a silicide. In all 26 whole reactions that were checked against tabulated enthalpies (of metal halides, carbonyls and RuO₄), all four methods put the way from the gaseous precursor to the film too far uphill, by a mean 1.6 to 1.9 eV a molecule (47% to 57% of the mean size). Their spread doesn't show this error, and how it's shared among the steps is unknown."], "members": [{"member": "Rh(100)", "rev-vdW-DF2": 1.09, "r²SCAN+rVV10": 1.18, "optB88-vdW": 1.11, "RPBE": 1.21}, {"member": "Rh(111)", "rev-vdW-DF2": 1.29, "r²SCAN+rVV10": 1.39, "optB88-vdW": 1.33, "RPBE": 1.44}, {"member": "Rh(211)", "rev-vdW-DF2": 1.1, "r²SCAN+rVV10": 1.18, "optB88-vdW": 1.14, "RPBE": 1.23}], "agreement": {"margin": 0.05, "all methods but RPBE": {"on_each_member's_sign": {"agree": 3, "disagree": 0}, "on_each_pair's_order": {"agree": 2, "disagree": 0, "too_close_to_tell": 1}}, "all methods": {"on_each_member's_sign": {"agree": 3, "disagree": 0}, "on_each_pair's_order": {"agree": 2, "disagree": 0, "too_close_to_tell": 1}}, "r²SCAN+rVV10 against rev-vdW-DF2": {"on_each_member's_sign": {"agree": 3, "disagree": 0}, "on_each_pair's_order": {"agree": 2, "disagree": 0, "too_close_to_tell": 1}, "mean_difference": 0.09, "mean_absolute_difference_as_percent_of_the_mean_size": 7.8, "mean_absolute_difference_in_changes_between_members_as_percent_of_their_mean_size": 10.0}, "optB88-vdW against rev-vdW-DF2": {"on_each_member's_sign": {"agree": 3, "disagree": 0}, "on_each_pair's_order": {"agree": 2, "disagree": 0, "too_close_to_tell": 1}, "mean_difference": 0.0333, "mean_absolute_difference_as_percent_of_the_mean_size": 2.9, "mean_absolute_difference_in_changes_between_members_as_percent_of_their_mean_size": 10.0}, "RPBE against rev-vdW-DF2": {"on_each_member's_sign": {"agree": 3, "disagree": 0}, "on_each_pair's_order": {"agree": 2, "disagree": 0, "too_close_to_tell": 1}, "mean_difference": 0.133, "mean_absolute_difference_as_percent_of_the_mean_size": 11.5, "mean_absolute_difference_in_changes_between_members_as_percent_of_their_mean_size": 15.0}}}]}